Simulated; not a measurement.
{"formula": "Rh5In7", "space_group": "I4mm", "property": "relaxed structure and formation energy", "method": {"name": "r²SCAN", "program": "dft", "known_error": "On alloys and other crystals with few anions or none in our tests, it missed measured formation enthalpies by 0.05 eV per atom and volumes by 1.5% on average. Its competing phases and elements may have used any of our builds. Put on one zero, their energies agreed within 0.13 meV per atom in nine of ten, but about one magnetic run in fifty ended in another state."}, "notes": ["A learned potential took the relaxation's first steps, and DFT finished it. No distortion of lower symmetry was looked for, except any that an order of spins or orbitals brings, so the crystal may be unstable against one.", "The hull is built from a list of measured and predicted phases of these elements, in the same method. Most of those were relaxed by a learned potential and then loosely by DFT, which in a few left the potential's cell as it was.", "In our tests the cohesive energies of 22 transition metals missed by 0.4 eV per atom on average, and a compound carries its elements' errors in proportion.", "The states at the Fermi level are averaged over about 0.1 eV.", "A label such as Rh1 counts that element's sites, in the structure's order.", "The formation energy is relative to fcc Rh and tetragonal In.", "Our list of phases has no other structure of this formula, so none was compared."], "values": {"formation_energy_eV_per_atom": -0.385, "energy_above_hull_meV_per_atom": 105, "cohesive_energy_eV_per_atom": 4.05, "band_gap_eV": 0.0, "states_at_fermi_level_per_eV_per_atom": 0.61, "unenhanced_sommerfeld_coefficient_mJ_per_K2_per_mol_of_atoms": 1.44, "density_g_per_cm3": 9.27, "volume_Å3_per_atom": 19.68, "magnetic_order": "none", "dimensions_of_bonding": 3, "is_polar": true, "nearest_neighbours_Å": {"Rh–In": 2.62}, "neighbours": {"Rh1": "5 In (1 at 2.62 and 4 at 2.68 Å) and 4 Rh at 2.74 Å", "Rh2": "7 In (3 at 2.72, 3 at 2.78 and 1 at 2.80 Å) and 3 Rh (1 at 2.74 and 2 at 2.95 Å)", "In1": "5 Rh (1 at 2.62 and 4 at 2.80 Å)", "In2": "4 Rh (2 at 2.72 and 2 at 2.78 Å) and 6 In (2 at 3.13 and 4 at 3.14 Å)", "In3": "5 Rh (1 at 2.68, 2 at 2.72 and 2 at 2.78 Å) and 4 In (2 at 3.14 and 2 at 3.24 Å)"}, "lowest_mixture_of_other_formulas": [{"formula": "Rh5In6", "space_group": "P-3m1", "share_of_atoms": 0.815, "formation_energy_eV_per_atom": -0.512, "structure_is_from": "our own calculations"}, {"formula": "RhIn3", "space_group": "P4_2/mnm", "share_of_atoms": 0.185, "formation_energy_eV_per_atom": -0.392, "structure_is_from": "the Materials Project"}], "energy_above_that_mixture_meV_per_atom": 105}, "structure": {"cell": {"a": 8.684, "c": 6.264}, "sites": [["Rh", "2a", 0, 0, 0], ["Rh", "8d", 0.2399, 0, 0.2831], ["In", "2a", 0, 0, 0.5814], ["In", "4b", 0, 0.5, 0.0425], ["In", "8c", 0.217, 0.217, 0.9574]], "relaxed_in": "r²SCAN", "before_relaxation": {"source": "a calculated one from the Alexandria database", "space_group": "I4mm", "cell": {"a": 8.763, "c": 6.329}, "sites": [["Rh", "2a", 0, 0, 0], ["Rh", "8d", 0.2402, 0, 0.2838], ["In", "2a", 0, 0, 0.5815], ["In", "4b", 0, 0.5, 0.0437], ["In", "8c", 0.216, 0.216, 0.9541]]}}, "notes_on_the_results": {"notes": ["No lower state came from starting with parallel or opposed spins."]}, "run_times": {"relaxation_and_ground_state": ["The learned potential PET-MAD, first guess at the structure, which DFT may not use (12 atoms): 13 s on 4 vCPUs (Intel Xeon).", "r²SCAN single point, 11 runs: from 15 s (12 atoms, 45 k-points, spin-polarised) to 82 s (24 atoms, 80 k-points, spin-polarised, light settings) on 4 vCPUs, summing to 6.3 min.", "r²SCAN relaxation (12 atoms, 192 k-points, 5 steps): 39 s on 4 vCPUs (Intel Xeon).", "r²SCAN single point with band energies (12 atoms, 256 k-points, bands at 94 k-points): 33 s on 4 vCPUs (Intel Xeon 6975P-C).", "Together these used 31 vCPU-minutes."]}}